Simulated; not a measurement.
{"formula": "Cd2TeO5", "space_group": "C2/c", "property": "refractive index and optical absorption", "method": {"name": "r²SCAN by independent particles, moved to HSE06's gap, without excitons, local fields, phonons or spin–orbit coupling", "program": "dft", "known_error": "In our tests on 54 crystals with direct gaps over 1.2 eV, it missed the refractive index measured below the gap by 3% on average, while Abbe numbers were about a quarter too high, and absorption near the edge was often only half the measured."}, "notes": ["If p, d or f levels of Te form a band edge, spin–orbit coupling mixes them, which can brighten a weak or forbidden transition, though not one that parity forbids, and can shrink the spread between polarisations.", "The onsets share the error of HSE06's gap. In our tests on 31 oxides and halides of Zn, Cd, Ga, In, Ge, Sn or Sb, HSE06's gap was nearly always narrower than the measured one, by 0.55 eV on average.", "The remaining notes are on the crystal's structure and ground state.", "The gap of an oxide of Zn, Cd, In or tetravalent Sn in r²SCAN is often half the real one."], "structure": {"cell": {"a": 11.068, "b": 5.331, "c": 7.458, "beta": 110.57}, "sites": [["Cd", "8f", 0.1626, 0.4754, 0.3166], ["Te", "4a", 0, 0, 0], ["O", "4e", 0, 0.1301, 0.25], ["O", "8f", 0.113, 0.2702, 0.0128], ["O", "8f", 0.1486, 0.2108, 0.6098]], "relaxed_in": "r²SCAN", "starting_structure": "a calculated one from the Alexandria database"}, "values": {"refractive_index_at_long_wavelengths": 2.0, "electronic_permittivity": 3.99, "refractive_index_at_589_nm": 2.06, "refractive_index_at_589_nm_by_polarisation": {"at 48° from a": 2.04, "at 28° from c": 2.06, "along b": 2.08}, "birefringence_at_long_wavelengths": 0.034, "birefringence_at_589_nm": 0.037, "abbe_number": null, "onset_of_direct_absorption_at_1_per_μm_eV": 3.21, "onset_above_band_gap_eV": 0.96, "onset_of_direct_absorption_at_10_per_μm_eV": 3.93, "direct_absorption_at_589_nm_per_μm": 0, "efficiency_of_an_ideal_solar_cell_0.5_μm_thick_by_direct_absorption_percent": 3.1}, "ground_state": {"method": "r²SCAN", "program": "dft", "energy_above_hull_meV_per_atom": 13, "magnetic_order": "none"}, "notes_on_the_results": {"notes": ["Every transition is moved up by 1.05 eV, which makes the least direct gap 2.25 eV, as in HSE06. That is also its band gap.", "The transition across r²SCAN's least direct gap, at Γ, is forbidden or nearly so: its Kane energy 2|p|²/m is under 0.01 eV. The first transition at that point whose mean Kane energy is 1 eV or more lies 1.03 eV higher.", "Direct absorption that is under 1 per μm, but can still matter in a thick piece, begins at the least direct gap of 2.25 eV.", "Some polarisation reaches 1 per μm at 3.07 eV, and at 3.29 eV all of them do, a spread of 0.22 eV. The first polarisation lies along b and the last at 8° from a, 90° apart.", "Up to 9 eV, the mean ε₂, smoothed by 0.1 eV, has a peak of 2.0 at 5.5 eV.", "The mean index rises by 0.0546 from 656 to 486 nm, for an Abbe number of 19.4, which doesn't count, since the crystal absorbs at or near those wavelengths.", "Sunlight (AM1.5G) offers 9.8 mA/cm² above the band gap of 2.25 eV, of which a film 500 nm thick on a mirror, with no reflection at its front, absorbs 1.7. With only the radiative loss of a perfect absorber with that gap, a film's efficiency would be 3.1%."]}, "run_times": {"this_property": ["HSE06 single point with band energies (16 atoms, 75 k-points, bands at 5 k-points): 33 s on 16 vCPUs (AMD EPYC).", "r²SCAN single point with independent-particle optics (16 atoms, 100 k-points, 132 bands, k·p interpolation between the k-points): 1.9 min on 4 vCPUs (Intel Xeon).", "r²SCAN single point with independent-particle optics (16 atoms, 100 k-points, 1 k-point for the optics, 21 empty bands): 36 s on 4 vCPUs (Intel Xeon).", "Together these used 19 vCPU-minutes."]}}